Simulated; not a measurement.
{"formula": "Tm2O2S", "space_group": "P-3m1", "property": "lattice thermal conductivity", "of": {"temperature_K": 300}, "method": {"name": "the phonons' Boltzmann equation with three-phonon, four-phonon and isotope scattering, and wave-like tunnelling between branches, on forces from r²SCAN", "program": "Our DFT code, phono3py 4.13 and FourPhonon 1.3, with our own scripts for the force constants", "known_error": "In our test of r²SCAN near 300 K on 44 crystals that are bonded in three dimensions, it lay typically 13% above single crystals' measured values and 50% above polycrystals', and one in ten was off by a factor of 2."}, "notes": ["The crystal is taken as perfectly ordered, and any mixing of its elements on one kind of site, as in a solid solution, would usually lower the conductivity, and greatly if their masses differ widely.", "The conductivity is a mean over directions, for the perfect lattice as it is at 0 K, whether or not that survives to this temperature.", "The force constants were fitted to the forces in 114 randomly displaced supercells, with Born charges found by perturbation theory in our DFT code with r²SCAN.", "The strongest bonds set the cubic forces' share, which says little of a loosely held atom.", "The carriers' medians are weighted by the heat that each mode carries, and that of the free path needn't be the product of the other two. These medians follow whichever modes still carry the heat, so more scattering can raise them.", "Branches are counted from the lowest at each wavevector.", "The phonons' mesh has 2,601 wavevectors, and a listed mode's share of the heat is that of all its equivalent wavevectors together. The modes nearest Γ also stand for the longer waves that the mesh misses, so their shares, and those of the lowest frequencies, depend on the mesh.", "Tunnelling between branches is in the conductivity, and is left out of the shares of the heat and of the medians.", "The grains' walls are taken to scatter every phonon. The values by axis within one grain have the bulk crystal's tunnelling.", "The 4f levels of Tm, which scatter phonons and hold heat in a real crystal, are left out.", "Wavevectors q are in the reciprocal axes of the conventional cell.", "Our tests of these vibrations against measurement had no crystal with a partly filled 4f shell in the core.", "The remaining notes are on the crystal's structure and ground state.", "Tm is calculated as trivalent, with its 4f electrons held in the core, so their moment and levels are left out. Its PAW file is pslibrary's, regenerated with an added f projector that was set by agreement with VASP.", "Tm's empty 4f level may really lie below the conduction band, and narrow the gap.", "The gap in r²SCAN is usually too narrow, unless a real 4f level lies inside it."], "caution": "The crystal's structure or ground state is in some doubt; see the notes after the results.", "structure": {"cell": {"a": 3.714, "c": 6.49}, "sites": [["Tm", "2d", "1/3", "2/3", 0.284], ["O", "2d", "1/3", "2/3", 0.6289], ["S", "1a", 0, 0, 0]], "relaxed_in": "r²SCAN", "starting_structure": "a measured one from the Crystallography Open Database"}, "values": {"conductivity_W_per_m_K": 16, "conductivity_by_axis_W_per_m_K": {"a": 18, "b": 18, "c": 12}, "isotopically_pure_conductivity_W_per_m_K": 16, "conductivity_in_100_nm_grains_W_per_m_K": 9.0, "conductivity_by_axis_within_one_100_nm_grain_W_per_m_K": {"a": 11, "b": 11, "c": 5.1}, "frequency_below_which_heat_is_carried_in_100_nm_grains_cm-1": {"50%": 93, "90%": 187}, "percent_of_heat_by_the_lowest_three_branches_in_100_nm_grains": 69, "lattice_thermal_diffusivity_mm2_per_s": 7.2, "isochoric_heat_capacity_MJ_per_m3_K": 2.24, "heat_carriers": {"median_free_path_nm": 58, "median_speed_km_per_s": 2.5, "median_lifetime_ps": 23, "percent_of_heat_capacity_that_carries_half_the_heat": 2.0}, "frequency_below_which_heat_is_carried_cm-1": {"50%": 71, "90%": 150}, "percent_of_heat_by_frequency_cm-1": {"0 to 25": 4, "25 to 50": 27, "50 to 75": 21, "75 to 100": 20, "100 to 125": 12, "125 to 150": 6, "150 to 175": 3, "175 to 200": 2, "200 to 225": 0, "over 225": 5}, "percent_of_heat_by_branch": {"1": 26, "2": 24, "3": 31, "4": 6, "5": 6, "6": 2, "7 to 15": 5}, "modes_that_carry_the_most_heat": [{"branch": 3, "at": "q = (1/17, 0, 0)", "equivalent_wavevectors": 6, "frequency_cm-1": 32, "speed_km_per_s": 5.2, "lifetime_ps": 130, "percent_of_heat": 5.0}, {"branch": 3, "at": "q = (0, 0, 1/9)", "equivalent_wavevectors": 2, "frequency_cm-1": 29, "speed_km_per_s": 5.1, "lifetime_ps": 370, "percent_of_heat": 4.8}, {"branch": 1, "at": "q = (1/17, 0, 0)", "equivalent_wavevectors": 6, "frequency_cm-1": 17, "speed_km_per_s": 2.8, "lifetime_ps": 230, "percent_of_heat": 2.6}, {"branch": 3, "at": "q = (1/17, 0, 1/9)", "equivalent_wavevectors": 6, "frequency_cm-1": 45, "speed_km_per_s": 5.1, "lifetime_ps": 76, "percent_of_heat": 2.5}, {"branch": 1, "at": "q = (0, 1/17, 1/9)", "equivalent_wavevectors": 6, "frequency_cm-1": 25, "speed_km_per_s": 3.0, "lifetime_ps": 190, "percent_of_heat": 2.0}, {"branch": 3, "at": "q = (1/17, 1/17, 1/9)", "equivalent_wavevectors": 12, "frequency_cm-1": 62, "speed_km_per_s": 4.8, "lifetime_ps": 35, "percent_of_heat": 1.6}, {"branch": 2, "at": "q = (1/17, 0, 1/9)", "equivalent_wavevectors": 6, "frequency_cm-1": 25, "speed_km_per_s": 3.0, "lifetime_ps": 130, "percent_of_heat": 1.4}, {"branch": 3, "at": "q = (0, 1/17, 1/9)", "equivalent_wavevectors": 6, "frequency_cm-1": 43, "speed_km_per_s": 5.0, "lifetime_ps": 42, "percent_of_heat": 1.3}], "heat_capacity_weighted_anharmonic_linewidth_percent_of_frequency": 1.1, "cubic_forces_at_classical_thermal_displacements_percent_of_harmonic": 14, "four_phonon_percent_of_heat_carrying_phonons_scattering": 4, "tunnelling_percent_of_conductivity": 1}, "ground_state": {"method": "r²SCAN", "program": "our DFT code", "energy_above_hull_meV_per_atom": 0, "magnetic_order_without_4f_moments": "none"}, "notes_on_the_results": {"notes": ["The conductivity would be 5% higher without four-phonon scattering, and 3% lower in the relaxation-time approximation.", "Our own correction for the longest sound waves, which phono3py's mesh samples poorly, gives 10% of the conductivity.", "By the fitted force constants, the lowest optical mode at Γ is 108 cm⁻¹, moving the atoms mostly perpendicular to c, with 98% of its kinetic energy on Tm; and the lowest mode of the waves that double the cell, at A, is 63 cm⁻¹, moving the atoms mostly perpendicular to c, with 93% of its kinetic energy on Tm.", "A separate calculation of its harmonic spectrum, by frozen waves, found no imaginary mode at its own wavevectors.", "The remaining notes are on the crystal's structure and ground state.", "Learned potentials relaxed some other structures of this formula and put them higher, and DFT didn't calculate them, so one may still be lower."]}, "run_times": {"this_property": ["Drawing of randomly displaced supercells: 1 s on 4 vCPUs (AMD EPYC).", "Our DFT code, r²SCAN single point, 118 runs: from 7 s (20 atoms, 2×2×2 k-mesh) to 31 s (30 atoms, 18 k-points) on 4 vCPUs (AMD EPYC), summing to 25 min.", "Our DFT code, r²SCAN DFPT permittivity and Born charges with their ground state (5 atoms, 144 k-points, 144-point k-mesh for the field's response in a reduced basis, 400-point k-mesh for the sum of the electric susceptibility): 47 s on 4 vCPUs (AMD EPYC).", "phono3py and FourPhonon, phonon Boltzmann transport with three-phonon scattering and randomly sampled four-phonon processes, after a fit of force constants to given forces (5 atoms, 2,601 three-phonon q-points): 2.7 min on 16 vCPUs (Intel Xeon).", "Together these used 2.5 vCPU-hours."]}}